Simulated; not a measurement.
{"formula": "AgHgSI", "space_group": "P2_12_12_1", "property": "electric field gradients and quadrupole couplings", "method": {"name": "r²SCAN+rVV10", "program": "dft", "known_error": "These runs use's own PAW data, which differ from the ground state's."}, "notes": ["The gradients are for atoms at rest. Vzz is the tensor's principal value of largest size. A coupling is the size of eQVzz/h, for the isotope's tabulated quadrupole moment Q (Stone, IAEA, INDC(NDS)-0833, 2021).", "Spin–orbit coupling is left out, which can move the gradients at and beside Hg and I. In our tests it moved some heavy elements' by next to nothing, and Bi's in Bi₂Se₃ by over half.", "We haven't compared a gradient at Hg with measurement, so the known error doesn't cover it.", "The remaining notes are on the crystal's structure and ground state.", "r²SCAN+rVV10 puts Cu's and Ag's filled d levels too high, so such a compound's gap is typically 0.6 to 1.1 eV too narrow, and can close."], "structure": {"cell": {"a": 7.089, "b": 7.693, "c": 8.456}, "sites": [["Ag", "4a", 0.1069, 0.1722, 0.3957], ["Hg", "4a", 0.2515, 0.7287, 0.4851], ["S", "4a", 0.0004, 0.3604, 0.1549], ["I", "4a", 0.0097, 0.3837, 0.6486]], "relaxed_in": "r²SCAN+rVV10", "starting_structure": "a calculated one from the Materials Project"}, "values": {"sites": {"Ag": {"Vzz_1e21_V_per_m2": -4.39, "asymmetry": 0.58}, "Hg": {"Vzz_1e21_V_per_m2": -64.5, "asymmetry": 0.04, "Vzz_axis": "towards a neighbouring S", "isotope": "201Hg", "quadrupole_coupling_size_MHz": 603, "highest_NQR_line_MHz": 302}, "S": {"Vzz_1e21_V_per_m2": -10.3, "asymmetry": 0.54, "isotope": "33S", "quadrupole_coupling_size_MHz": 17.2, "highest_NQR_line_MHz": 9.03}, "I": {"Vzz_1e21_V_per_m2": -14.5, "asymmetry": 0.12, "isotope": "127I", "quadrupole_coupling_size_MHz": 241, "highest_NQR_line_MHz": 72.1}}}, "ground_state": {"method": "r²SCAN+rVV10", "program": "dft", "energy_above_hull_meV_per_atom": 0, "magnetic_order": "none"}, "notes_on_the_results": {"notes": ["Among the atoms of Hg, Vzz lies along 4 different directions."]}, "run_times": {"this_property": ["r²SCAN+rVV10 single point with electric field gradients (16 atoms, 96 k-points): 39 s on 4 vCPUs (Intel Xeon)."]}}